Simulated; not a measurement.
{"formula": "LiBaPu2Br8", "space_group": "P2/m", "property": "relaxed structure and formation energy", "method": {"name": "r²SCAN+rVV10", "program": "dft", "known_error": "On compounds of Pa to Cm in our tests, with or without rVV10, it missed over 50 measured formation enthalpies by 0.07 to 0.08 eV per atom and 147 volumes by 2.2% on average."}, "notes": ["A learned potential took the relaxation's first steps, and DFT finished it. No distortion of lower symmetry was looked for, except any that an order of spins or orbitals brings, so the crystal may be unstable against one.", "The values with spin–orbit coupling rest on a further run, with no atom moved and the spins started along c. All the others leave it out. With Pa to Cm we haven't tested the coupling's effect on the formation energy against measurement, and it can differ much between functionals and between programs.", "The hull is built from a list of measured and predicted phases of these elements, in the same method. Most of those were relaxed by a learned potential and then loosely by DFT, which in a few left the potential's cell as it was.", "In our tests the cohesive energies of Th to Cm missed by up to 1 eV per atom.", "The density takes Pu's mass number as 244.", "The states at the Fermi level are averaged over about 0.1 eV.", "A label such as Br1 counts that element's sites, in the structure's order.", "The formation energy is relative to bcc Li, bcc Ba, distorted δ-Pu (not its usual form, antiferromagnetic in r²SCAN+rVV10, unlike the real metal) and solid Br₂.", "Our list of phases has no other structure of this formula, so none was compared.", "A partly filled 5f shell has several states in r²SCAN, and a calculation can end in one that is up to 0.1 eV per atom above the lowest, with another gap and another ranking of the magnetic orders. In our tests, r²SCAN's volumes for metals with moments on plutonium ran from 6% too small to 10% too large. In our tests, r²SCAN put plutonium's dihalides, Pu₂Cl₅ and Pu₂Br₅ 50 to 150 meV per atom below mixtures of the metal and the trihalide. That is doubtful, since a study of the phase diagram of Pu and PuCl₃ found no lower chloride (Los Alamos report LADC-5728).", "The moments on plutonium are the spins alone, without the orbital moment, which opposes the spin and is usually as large or larger. The real moments on plutonium, and their order, may be quite different, and in many such metals they vanish. With five 5f electrons plutonium's real moment is about 1 μB at most, and with six it is zero, so a larger spin here doesn't mean a larger real moment.", "Plutonium has no stable isotope, so this crystal is radioactive.", "Without a U, r²SCAN+rVV10 can turn an insulating oxide or halide with moments into a metal.", "r²SCAN+rVV10 can give a metal moments that are too large, or that the real one lacks, and can choose the wrong order."], "caution": "Some of these results are doubtful; see the notes after them.", "values": {"formation_energy_eV_per_atom": -1.981, "energy_above_hull_meV_per_atom": 76, "cohesive_energy_eV_per_atom": 3.91, "band_gap_eV": 0.0, "states_at_fermi_level_per_eV_per_atom": 0.47, "unenhanced_sommerfeld_coefficient_mJ_per_K2_per_mol_of_atoms": 1.11, "density_g_per_cm3": 5.08, "volume_Å3_per_atom": 34.65, "magnetic_order": "ferromagnetic", "kind_of_order_is_decided_in_this_method": false, "net_moment_μB_per_formula_unit": 11.0, "formation_energy_with_spin_orbit_eV_per_atom": -1.94, "band_gap_with_spin_orbit_eV": 0.0, "states_at_fermi_level_with_spin_orbit_per_eV_per_atom": 0.5, "dimensions_of_bonding": 3, "is_polar": false, "nearest_neighbours_Å": {"Li–Br": 2.74, "Pu–Br": 2.91, "Ba–Br": 3.17}, "neighbours": {"Li": "6 Br (4 at 2.74 and 2 at 2.97 Å) [LiBr₆ octahedron, angles 87 to 93°]", "Ba": "6 Br (4 at 3.17 and 2 at 3.21 Å) [BaBr₆ octahedron, angles 75 to 105°]", "Pu": "6 Br (2 at 2.91, 2 at 2.93 and 2 at 3.00 Å) [PuBr₆ octahedron, angles 76 to 98°]", "Br1": "2 Pu at 2.93 Å and 1 Li at 2.97 Å", "Br2": "2 Pu at 3.00 Å and 1 Ba at 3.21 Å", "Br3": "1 Li at 2.74 Å, 1 Pu at 2.91 Å and 1 Ba at 3.17 Å"}, "lowest_mixture_of_other_formulas": [{"formula": "Pu2Br5", "space_group": "P2_1/m", "share_of_atoms": 0.583, "formation_energy_eV_per_atom": -1.935, "structure_is_by_analogy": true}, {"formula": "BaBr2", "space_group": "Pnma", "share_of_atoms": 0.25, "formation_energy_eV_per_atom": -2.556, "structure_is_from": "the Materials Project"}, {"formula": "LiBr", "space_group": "Fm-3m", "share_of_atoms": 0.167, "formation_energy_eV_per_atom": -1.736, "structure_is_from": "the Materials Project"}], "energy_above_that_mixture_meV_per_atom": 76}, "structure": {"cell": {"a": 6.739, "b": 8.936, "c": 6.91, "beta": 92.35}, "sites": [["Li", "1a", 0, 0, 0], ["Ba", "1b", 0, 0.5, 0], ["Pu", "2l", 0.5, 0.2352, 0.5], ["Br", "2m", 0.2509, 0, 0.657], ["Br", "2n", 0.261, 0.5, 0.6214], ["Br", "4o", 0.2478, 0.2183, 0.1477]], "relaxed_in": "r²SCAN+rVV10", "before_relaxation": {"source": "a calculated one from the Alexandria database", "space_group": "P2/m", "cell": {"a": 6.937, "b": 8.967, "c": 7.16, "beta": 93.43}, "sites": [["Li", "1a", 0, 0, 0], ["Ba", "1b", 0, 0.5, 0], ["Pu", "2l", 0.5, 0.2365, 0.5], ["Br", "2m", 0.2719, 0, 0.6606], ["Br", "2n", 0.2786, 0.5, 0.6404], ["Br", "4o", 0.2341, 0.2182, 0.1651]]}}, "notes_on_the_results": {"notes": ["Through its 6 Br, Li shares edges with 2 Ba, and corners with 8 Pu. Through its 6 Br, Ba shares edges with 2 Li, and corners with 8 Pu. Through its 6 Br, Pu shares edges with 2 Pu, and corners with 4 Li and 4 Ba.", "The magnetic order is undecided, since the lowest states are too close to rank with confidence.", "Any gap is under 0.05 eV. Its Fermi level lies about 0.1 eV above a gap of about 0.4 eV, with 1 electron between them for every 12 atoms. DFT can miss strong correlation in the 5f bands of plutonium, so the real states at the Fermi level may be quite different."]}, "run_times": {"relaxation_and_ground_state": ["The learned potential PET-OMat, first guess at the structure, which DFT may not use (12 atoms): 9 s on 4 vCPUs (Intel Xeon).", "r²SCAN+rVV10 single point (12 atoms, 24 k-points, spin-polarised): 3.3 min on 4 vCPUs (Intel Xeon).", "r²SCAN+rVV10 single point, 22 runs (spin-polarised): from 20 s (12 atoms, 72 k-points, light settings) to 4.7 min (24 atoms, 112 k-points) on 16 vCPUs, summing to 37 min.", "r²SCAN+rVV10 relaxation (12 atoms, 96 k-points, spin-polarised, 11 steps): 3.1 min on 16 vCPUs (AMD EPYC).", "r²SCAN+rVV10 single point with band energies, 3 runs (12 atoms, 224 k-points, spin-polarised): from 2.4 min (bands at 20 k-points) to 4.7 min (bands at 186 k-points) on 16 vCPUs (Intel Xeon), summing to 9.9 min.", "r²SCAN+rVV10 single point with density of states (12 atoms, 54 k-points, 432-point k-mesh for the density of states, spin-polarised): 6.4 min on 16 vCPUs (Intel Xeon).", "r²SCAN+rVV10+SOC single point with density of states (12 atoms, 54 k-points, 432-point k-mesh for the density of states): 3.8 min on 16 vCPUs (AMD EPYC).", "Together these used 16 vCPU-hours."]}}